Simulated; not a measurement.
{"material": "amorphous SiO₂/largely crystalline HfO₂ with an oxide layer of 50% Ga and 50% Sc", "family": "dipole layers between amorphous silica and largely crystalline hafnia", "design": {"dopant": "Ga", "codopant": "Sc", "share": 50}, "added_cations_1e14_per_cm2": {"Ga": 3.63, "Sc": 3.63}, "method": "Learned potentials made this structure. NEP89 quenched the two films, and PET-MAD relaxed them, and then, with every mass set to 25 u, melted the middle of the stack at 5000 K, held it at 3200 K for 4.5 ps, cooled it to 1400 K in 9 ps and then to 100 K, and relaxed it. r²SCAN at 500 eV (PAW, Γ point, dipole correction) then relaxed it for up to 12 steps, towards 0.12 eV/Å. Atoms tagged 0 stayed where the potentials put them, and those tagged 2 moved as one body. The undoped stacks' and crystalline oxides' values were calculated beforehand in the DFT code, with the same PAW files. A threshold shift is the vacuum step of a blank, which is the same stack with a layer of HfO₂, less this stack's.", "check_against_measurements": "This method missed its check: for six elements, differences between mean shifts were 0.32 V off, where 0.25 was allowed and predicting no change gives 0.44. That supports a large change's direction, and not its size. The other quantities are unchecked. No measured shift was compared for Ga. Measured with Sc alone, in other stacks: −0.05 V for a whole film of its oxide, with fixed charge taken out (Adachi et al., ECS Transactions 11(4), 157, 2007).", "limits": "There is no silicon channel, gate metal or fixed charge, and the layer was put at the interface by hand. The potentials have no explicit long-range electrostatics. PET-MAD's energies favour large dipoles more than r²SCAN's do, so it probably exaggerates differences between layers. The slab's free faces can set its gap. The melt's height is fixed by an assumed volume for each oxide, which the added thickness mostly repeats.", "note": "This is one small glass. Its step scatters from glass to glass by 0.6 to 1.2 V, depending on the layer, so only the mean of many is a prediction. A state's shares are as the DFT code divides it among the atoms, and another division would give other shares.", "zero_of_the_shifts": "The blank only adds HfO₂ to HfO₂, which should shift nothing, yet its vacuum step lies 0.26 ± 0.05 V from that of the stack with no layer, for an unknown cause. So the zero of these shifts is unsure by about that much, and those from the blank were mostly more negative than the measured ones. This layer's mean shift is negative from the blank and positive from the stack with no layer, so the calculation doesn't show which way it moves a threshold.", "threshold_shift_of_all_cells_V": {"mean": -0.052, "standard_error": 0.061, "cells": 126, "mean_from_the_stack_with_no_layer": 0.207}, "r2SCAN": {"vacuum_step_hafnia_less_silica_eV": -1.296, "slab_gap_eV": 4.329, "highest_filled_state_shares": {"O": 0.94, "Si": 0.0, "Hf": 0.05, "Ga": 0.0, "Sc": 0.01}, "lowest_empty_state_shares": {"O": 0.56, "Si": 0.04, "Hf": 0.1, "Ga": 0.27, "Sc": 0.03}, "threshold_shift_V": 0.0, "largest_force_left_eV_per_angstrom": 0.082, "dopants": {"Ga": {"effective_coordination_number": 3.89, "oxygen_bond_angstrom": 1.853, "share_of_its_oxygens_on_Si": 0.46, "share_of_its_oxygens_on_Hf": 0.54}, "Sc": {"effective_coordination_number": 4.71, "oxygen_bond_angstrom": 2.064, "share_of_its_oxygens_on_Si": 0.4, "share_of_its_oxygens_on_Hf": 0.53}}, "Si_O_Si_bridges": 43, "oxygens_on_one_Si": 10, "O_O_bonds": 0}, "structure_from_the_learned_potentials": {"cell_angstrom": [10.5, 10.5, 29.0], "elements": "O O Si O O O O Si O O O Si O O O Si O Si Si O O O O O O O Si O Si Si O O O Si O O Si O Si O Si O O O O Si O O Si O Si O O O O Si O O Si O O Si Si O O Si Si O Si Si O O O O Hf O O O O O O O O O Hf Hf O Hf Hf O O Hf O Hf O O O Hf O Hf Hf O O O O O O Hf Hf O O O Hf Hf O O Hf O Hf O O Hf O O O Hf O O O O Hf Hf O Hf O O O Hf O O O O Hf Hf O O Ga O O O O Ga O Ga Sc O O Sc Sc Ga Sc O O O", "tags": "10001001100001100100101100100110101011111001100111110011100001001111001122121112221222121112211211212121222122111212121122221221111222112111212111111111111111111111", "positions_angstrom": [[6.164, 9.194, 10.108], [10.329, 9.98, 5.66], [3.38, 1.358, 6.363], [6.757, 5.049, 8.557], [0.632, 9.401, 10.222], [6.169, 8.656, 5.86], [4.841, 9.188, 8.042], [2.564, 7.613, 11.476], [7.608, 3.328, 13.613], [3.032, 5.545, 5.435], [8.821, 7.913, 5.736], [7.364, 7.682, 6.403], [7.902, 3.769, 6.588], [6.507, 6.776, 12.674], [2.735, 2.615, 10.264], [0.332, 0.782, 6.478], [10.494, 8.426, 7.768], [3.968, 2.127, 9.407], [10.331, 9.633, 8.858], [9.469, 2.91, 8.584], [9.596, 4.853, 10.893], [4.723, 3.605, 9.184], [5.342, 5.668, 10.671], [4.523, 0.63, 10.063], [10.488, 4.592, 6.88], [1.016, 7.548, 5.469], [10.196, 3.669, 9.916], [3.54, 8.05, 6.097], [9.413, 3.357, 7.024], [5.128, 6.006, 12.254], [7.294, 1.152, 12.132], [0.295, 0.471, 8.082], [0.224, 2.481, 10.883], [10.304, 8.426, 6.138], [1.207, 7.514, 17.792], [1.853, 0.997, 6.043], [0.982, 9.897, 11.744], [7.584, 9.078, 12.81], [0.558, 4.908, 14.846], [5.162, 2.191, 12.835], [1.738, 2.218, 11.459], [9.912, 2.078, 6.156], [6.963, 6.157, 6.1], [6.73, 3.496, 10.984], [0.933, 4.532, 9.321], [3.625, 4.202, 6.201], [1.872, 6.428, 7.6], [1.864, 8.725, 12.433], [7.559, 8.591, 9.437], [3.454, 8.534, 10.301], [5.957, 4.429, 9.864], [1.988, 0.636, 11.649], [3.558, 1.579, 7.97], [3.666, 2.724, 5.512], [3.75, 2.585, 15.711], [4.625, 9.495, 9.624], [3.672, 6.753, 12.234], [4.324, 0.111, 5.896], [2.386, 6.914, 6.117], [5.187, 4.408, 6.568], [7.48, 7.823, 8.003], [7.835, 7.578, 12.198], [4.714, 9.126, 6.441], [2.556, 3.998, 7.424], [7.98, 7.543, 10.569], [10.39, 5.858, 11.962], [6.696, 2.699, 12.446], [9.897, 3.946, 15.626], [6.7, 4.818, 6.946], [1.29, 4.928, 7.836], [9.286, 6.917, 12.57], [8.727, 9.721, 9.254], [6.472, 5.776, 23.501], [1.221, 8.53, 21.74], [4.69, 8.864, 15.072], [1.213, 5.802, 21.549], [4.892, 4.821, 13.287], [6.706, 1.953, 19.343], [8.202, 4.44, 18.022], [4.725, 8.532, 21.728], [4.724, 0.557, 21.543], [6.472, 0.526, 23.496], [10.01, 7.129, 19.714], [2.969, 5.777, 23.495], [9.974, 9.65, 22.038], [8.22, 1.813, 23.133], [2.946, 4.764, 19.898], [8.22, 7.062, 23.13], [1.113, 0.887, 19.424], [3.071, 10.273, 19.758], [2.818, 8.637, 15.998], [4.721, 1.815, 23.127], [4.72, 3.28, 21.738], [4.937, 0.733, 19.408], [6.393, 4.656, 19.918], [9.971, 8.215, 23.565], [4.882, 10.19, 17.647], [8.274, 0.743, 19.452], [6.469, 8.217, 23.552], [4.594, 6.105, 19.429], [4.721, 7.067, 23.122], [8.307, 7.416, 17.903], [6.469, 2.967, 23.562], [4.517, 2.293, 18.209], [1.217, 3.278, 21.737], [9.968, 5.773, 23.501], [8.227, 8.527, 21.74], [9.954, 8.576, 18.298], [9.966, 4.397, 22.03], [9.968, 2.965, 23.558], [6.47, 7.089, 19.526], [10.043, 4.611, 19.838], [8.241, 5.976, 19.415], [2.968, 4.398, 22.03], [9.904, 9.906, 19.906], [2.975, 8.216, 23.552], [2.905, 8.746, 18.215], [9.975, 0.524, 23.509], [10.127, 3.473, 17.973], [2.842, 7.344, 19.702], [2.969, 2.966, 23.557], [2.974, 9.649, 22.026], [8.227, 0.551, 21.552], [4.722, 5.802, 21.545], [9.855, 1.973, 19.509], [1.22, 1.813, 23.129], [2.976, 0.525, 23.494], [1.55, 2.354, 18.174], [6.265, 8.228, 16.014], [6.5, 9.892, 19.816], [6.263, 3.618, 18.163], [6.471, 4.398, 22.032], [8.218, 3.273, 21.738], [1.218, 7.064, 23.129], [8.224, 10.003, 17.788], [9.29, 1.849, 16.971], [8.219, 5.801, 21.548], [1.252, 5.963, 19.422], [4.688, 4.862, 17.794], [1.156, 9.991, 18.079], [1.217, 0.555, 21.548], [2.06, 4.378, 15.255], [6.478, 9.65, 22.027], [6.51, 8.479, 17.971], [8.527, 0.878, 14.71], [0.383, 6.466, 15.242], [9.216, 0.163, 16.228], [0.329, 4.931, 13.222], [1.139, 4.818, 17.76], [4.664, 8.936, 13.159], [5.337, 0.204, 14.787], [1.096, 7.935, 15.865], [10.139, 9.082, 16.17], [8.554, 0.122, 13.01], [5.512, 0.116, 12.692], [6.747, 2.715, 16.364], [2.126, 2.963, 12.787], [3.581, 3.496, 13.908], [2.873, 3.677, 17.206], [8.343, 2.794, 15.24], [5.161, 1.45, 16.294], [4.598, 7.654, 18.01], [10.234, 10.284, 12.624], [1.233, 6.6, 11.261]]}, "structure_after_r2SCAN": {"cell_angstrom": [10.5, 10.5, 29.0], "elements": "O O Si O O O O Si O O O Si O O O Si O Si Si O O O O O O O Si O Si Si O O O Si O O Si O Si O Si O O O O Si O O Si O Si O O O O Si O O Si O O Si Si O O Si Si O Si Si O O O O Hf O O O O O O O O O Hf Hf O Hf Hf O O Hf O Hf O O O Hf O Hf Hf O O O O O O Hf Hf O O O Hf Hf O O Hf O Hf O O Hf O O O Hf O O O O Hf Hf O Hf O O O Hf O O O O Hf Hf O O Ga O O O O Ga O Ga Sc O O Sc Sc Ga Sc O O O", "tags": "10001001100001100100101100100110101011111001100111110011100001001111001122121112221222121112211211212121222122111212121122221221111222112111212111111111111111111111", "positions_angstrom": [[6.21, 9.269, 10.077], [10.329, 9.98, 5.66], [3.38, 1.358, 6.363], [6.757, 5.049, 8.557], [0.573, 9.258, 10.219], [6.169, 8.656, 5.86], [4.841, 9.188, 8.042], [2.661, 7.621, 11.422], [7.897, 3.578, 13.247], [3.032, 5.545, 5.435], [8.821, 7.913, 5.736], [7.364, 7.682, 6.403], [7.902, 3.769, 6.588], [6.567, 6.959, 12.675], [2.778, 2.691, 10.305], [0.332, 0.782, 6.478], [10.494, 8.426, 7.768], [3.96, 2.153, 9.401], [10.331, 9.633, 8.858], [9.469, 2.91, 8.584], [9.627, 4.911, 10.797], [4.723, 3.605, 9.184], [5.404, 5.718, 10.646], [4.575, 0.656, 10.058], [10.488, 4.592, 6.88], [1.016, 7.548, 5.469], [10.209, 3.662, 9.898], [3.54, 8.05, 6.097], [9.413, 3.357, 7.024], [5.242, 6.087, 12.219], [7.579, 1.304, 11.898], [0.295, 0.471, 8.082], [0.233, 2.491, 10.892], [10.304, 8.426, 6.138], [1.799, 7.757, 17.261], [1.853, 0.997, 6.043], [1.065, 9.845, 11.66], [7.796, 9.194, 12.652], [0.968, 5.043, 14.551], [5.404, 2.347, 12.525], [1.749, 2.127, 11.415], [9.912, 2.078, 6.156], [6.963, 6.157, 6.1], [6.933, 3.576, 10.75], [0.978, 4.479, 9.311], [3.625, 4.202, 6.201], [1.872, 6.428, 7.6], [1.962, 8.718, 12.407], [7.586, 8.616, 9.409], [3.478, 8.503, 10.215], [5.958, 4.462, 9.815], [2.038, 0.546, 11.274], [3.558, 1.579, 7.97], [3.666, 2.724, 5.512], [4.19, 2.697, 15.375], [4.647, 9.495, 9.612], [3.77, 6.815, 12.255], [4.324, 0.111, 5.896], [2.386, 6.914, 6.117], [5.187, 4.408, 6.568], [7.48, 7.823, 8.003], [7.964, 7.652, 12.142], [4.714, 9.126, 6.441], [2.556, 3.998, 7.424], [8.01, 7.546, 10.517], [10.496, 5.904, 11.809], [6.948, 2.831, 12.199], [10.323, 4.056, 15.347], [6.7, 4.818, 6.946], [1.29, 4.928, 7.836], [9.4, 6.939, 12.482], [8.726, 9.763, 9.224], [7.076, 6.12, 22.984], [1.826, 8.874, 21.224], [5.226, 8.943, 14.504], [1.818, 6.147, 21.032], [5.097, 4.879, 13.217], [7.308, 2.228, 18.867], [8.78, 4.65, 17.589], [5.33, 8.876, 21.212], [5.329, 0.901, 21.027], [7.076, 0.87, 22.98], [10.604, 7.436, 19.211], [3.574, 6.122, 22.978], [10.579, 9.994, 21.521], [8.824, 2.157, 22.617], [3.545, 5.059, 19.364], [8.825, 7.406, 22.614], [1.694, 1.113, 18.93], [3.66, 10.549, 19.258], [3.398, 8.809, 15.463], [5.326, 2.159, 22.611], [5.325, 3.625, 21.222], [5.558, 0.993, 18.927], [6.967, 4.975, 19.41], [10.576, 8.559, 23.049], [5.459, 10.446, 17.167], [8.938, 1.078, 18.86], [7.074, 8.562, 23.036], [5.198, 6.405, 18.898], [5.326, 7.411, 22.606], [8.918, 7.62, 17.355], [7.074, 3.311, 23.045], [5.099, 2.562, 17.766], [1.822, 3.622, 21.221], [10.573, 6.117, 22.984], [8.832, 8.871, 21.224], [10.54, 8.823, 17.774], [10.571, 4.741, 21.514], [10.573, 3.309, 23.042], [7.069, 7.388, 18.994], [10.625, 4.946, 19.363], [8.824, 6.255, 18.894], [3.572, 4.742, 21.514], [10.502, 10.204, 19.355], [3.579, 8.561, 23.035], [3.506, 9.021, 17.685], [10.579, 0.869, 22.993], [10.708, 3.702, 17.656], [3.437, 7.649, 19.183], [3.573, 3.31, 23.041], [3.579, 9.994, 21.51], [8.832, 0.895, 21.036], [5.327, 6.146, 21.029], [10.511, 2.312, 19.276], [1.824, 2.158, 22.613], [3.58, 0.87, 22.978], [2.13, 2.609, 17.742], [6.856, 8.47, 15.488], [7.119, 10.193, 19.307], [6.82, 3.865, 17.708], [7.076, 4.743, 21.516], [8.822, 3.618, 21.221], [1.823, 7.408, 22.613], [8.77, 10.169, 17.279], [9.89, 1.86, 16.972], [8.823, 6.146, 21.032], [1.845, 6.28, 18.91], [5.274, 5.125, 17.291], [1.763, 10.232, 17.548], [1.821, 0.899, 21.032], [2.466, 4.511, 14.893], [7.082, 9.994, 21.51], [7.121, 8.732, 17.422], [8.967, 1.219, 14.444], [0.866, 6.63, 14.837], [9.814, 0.407, 15.823], [0.568, 4.928, 12.966], [1.693, 5.057, 17.322], [4.859, 9.175, 12.615], [5.776, 0.317, 14.302], [1.648, 8.14, 15.328], [10.729, 9.329, 15.64], [8.74, 0.255, 12.859], [5.719, 0.311, 12.17], [7.278, 2.909, 15.944], [2.166, 2.622, 12.847], [3.758, 3.474, 13.621], [3.459, 3.91, 16.872], [8.742, 3.114, 14.791], [5.683, 1.601, 15.813], [5.184, 7.906, 17.466], [10.435, 10.344, 12.626], [1.341, 6.645, 11.113]]}, "run_times": ["melt and quench of 2 cells with the learned potential PET-MAD, 64 runs (164 atoms): 2,582 to 6,351 s each on 4 vCPUs (AMD EPYC, Intel Xeon).", "r²SCAN relaxation, 127 runs (164 atoms): 113 to 1,102 s each on 16 vCPUs (AMD EPYC, Intel Xeon).", "HSE06 single point, 4 runs (164 atoms): 692 to 893 s each on 16 vCPUs (AMD EPYC, Intel Xeon)."]}